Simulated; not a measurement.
{"material": "β-Al₁.₂₅Ga₀.₇₅O₃/β-Al₀.₂₅In₀.₂₅Ga₁.₅O₃ on β-Ga₂O₃(010)", "family": "junctions of β-Ga₂O₃'s alloys", "design": {"substrate": "beta-Ga2O3", "face": "010", "first": "beta-Al1.25Ga0.75O3", "second": "beta-Al0.25In0.25Ga1.5O3"}, "junction": "β-Al₁.₂₅Ga₀.₇₅O₃/β-Al₀.₂₅In₀.₂₅Ga₁.₅O₃ on β-Ga₂O₃(010)", "structure": "β-gallia", "substrate": "β-Ga₂O₃", "face": "(010)", "method": {"program": "dft", "version": "0.2.0 for most permittivities and relaxations of superlattices", "settings": "PAW at 520 eV. Each layer is relaxed in r²SCAN as a strained bulk crystal. Its band edges are those of a dielectric-dependent hybrid, which is PBE0 with its share of exact exchange set once to the inverse of the layer's electronic permittivity in r²SCAN. r²SCAN adds the shifts from a finer k-mesh and from spin–orbit coupling. The potentials at the atoms of an r²SCAN superlattice line up the two layers, whose middles are held while the interfaces relax, and the barriers are the mean of its two interfaces'."}, "check_against_measurements": {"summary": "The barrier for electrons was compared with 10 measured junctions of β-(Al,Ga)₂O₃ on β-Ga₂O₃ (Bhuiyan et al., 2020, 2021 and 2023; Wakabayashi et al., 2018), each a valence offset from photoemission plus measured gaps, with up to 52% Al, which was rounded to eighths. Its mean error was 0.07 eV in a value and 0.12 eV in a change between two junctions, but nine of the ten come from one laboratory and are uncertain by 0.15 to 0.2 eV, and four are on (100), which isn't offered here since its calculated value depends by up to 0.2 eV on where the alloy's cell is cut. The barrier for holes, on which the type of alignment rests, failed its check, and the face's effect, alloys with In or more Al, other substrates and the gaps are unchecked.", "properties": {"barrier for electrons": {"bar": "met", "least_change_taken_as_resolved": "0.2 eV"}}, "failed": {"barrier for holes": "an error in a change of 0.133 eV, against a bar of 0.06 and 0.125 for predicting no change"}}, "warnings": "An alloy is one small ordered cell, the interfaces are undoped, and the atoms don't vibrate. Whether a layer could be grown, or would relax its strain, separate or take another structure, is untested.", "definitions": "The barrier for electrons is the second layer's conduction edge less the first's, and that for holes is the first's valence edge less the second's. Of the four methods, the last is the result, and the only one that the check against measurements speaks of. The substrate only sets the lattice in the plane. Strain is positive under tension, against a lattice that in an alloy is interpolated linearly between calculated ones.", "barriers_from_the_first_layer_into_the_second_eV": {"r²SCAN": {"electrons": -1.191, "holes": 0.243}, "HSE06": {"electrons": -1.157, "holes": 0.193}, "dielectric-dependent hybrid": {"electrons": -1.297, "holes": -0.055}, "that hybrid with spin–orbit coupling": {"electrons": -1.297, "holes": -0.054}}, "calculated_alignment": "between straddling and staggered, as one barrier is under 0.1 eV", "layers": [{"material": "β-Al₁.₂₅Ga₀.₇₅O₃", "is_an_ordered_model_of_an_alloy": true, "strains_along_the_cell_vectors_in_the_plane_percent": [2.09, 2.33], "principal_strains_in_the_plane_percent": [2.06, 2.43], "strain_along_the_growth_percent": -1.56, "mean_bonds_A": {"Al–O": 1.946, "Al–O in tetrahedra": 1.797, "Ga–O in tetrahedra": 1.852}, "electronic_permittivity_r2scan": 3.28, "share_of_exact_exchange": 0.305, "orbitals_of_the_edges_r2scan": {"valence": {"O 2p": 0.98, "Al 3p": 0.006, "Ga 4p": 0.006}, "conduction": {"O 2s": 0.295, "O 2p": 0.07, "Al 3s": 0.232, "Al 3p": 0.006, "Ga 4s": 0.376, "Ga 4p": 0.022}}, "gap_eV": {"r²SCAN": 3.914, "HSE06": 5.047, "dielectric-dependent hybrid": 6.367, "that hybrid with spin–orbit coupling": 6.367}, "structure_before_relaxing_A": {"symbols": ["O", "O", "O", "O", "O", "O", "O", "O", "O", "O", "O", "O", "Al", "Al", "Al", "Al", "Al", "Ga", "Ga", "Ga"], "cell": [[5.809, 0.0, 0.0], [-2.925066, 11.899769, 0.0], [0.0, 0.0, 2.918885]], "positions": [[0.156354, 1.963462, 0.0], [2.764431, 2.05866, 0.0], [0.04208, 5.902285, 0.0], [2.841854, 5.997484, 0.0], [0.119503, 9.841109, 0.0], [2.72758, 9.936307, 0.0], [4.304387, 0.047599, 1.459442], [1.582036, 3.891225, 1.459442], [4.190113, 3.986423, 1.459442], [-1.306179, 7.913346, 1.459442], [1.301898, 8.008545, 1.459442], [-1.420453, 11.85217, 1.459442], [2.990452, 4.045922, 0.0], [-0.106518, 7.853848, 0.0], [1.356015, 1.903963, 1.459442], [1.527919, 9.995806, 1.459442], [4.354899, 1.070979, 0.0], [-1.470965, 10.82879, 0.0], [-0.008432, 4.878905, 1.459442], [2.892366, 7.020864, 1.459442]]}, "structure_after_relaxing_A": {"symbols": ["O", "O", "O", "O", "O", "O", "O", "O", "O", "O", "O", "O", "Al", "Al", "Al", "Al", "Al", "Ga", "Ga", "Ga"], "cell": [[5.809, 0.0, 0.0], [-2.925066, 11.899769, 0.0], [0.0, 0.0, 2.911936]], "positions": [[0.163925, 1.878439, 0.0], [2.797499, 2.056325, 0.0], [0.053176, 5.965688, 0.0], [2.836162, 5.921722, 0.0], [0.130848, 9.830662, 0.0], [2.664833, 9.999186, 0.0], [4.303023, 0.070143, 1.455968], [1.584389, 3.829642, 1.455968], [4.149592, 4.006646, 1.455968], [-1.25969, 7.895209, 1.455968], [1.298085, 8.052184, 1.455968], [-1.403967, 11.906521, 1.455968], [2.960225, 4.025649, 0.0], [-0.058758, 7.851049, 0.0], [1.377301, 1.873881, 1.455968], [1.480697, 10.052212, 1.455968], [4.361417, 1.082642, 0.0], [-1.487827, 10.809181, 0.0], [-0.015688, 4.853231, 1.455968], [2.904098, 7.037479, 1.455968]]}}, {"material": "β-Al₀.₂₅In₀.₂₅Ga₁.₅O₃", "is_an_ordered_model_of_an_alloy": true, "strains_along_the_cell_vectors_in_the_plane_percent": [-0.5, -1.02], "principal_strains_in_the_plane_percent": [-1.34, -0.37], "strain_along_the_growth_percent": 0.46, "mean_bonds_A": {"In–O": 2.131, "Ga–O": 2.003, "Al–O": 1.948, "Ga–O in tetrahedra": 1.842}, "electronic_permittivity_r2scan": 3.69, "share_of_exact_exchange": 0.271, "orbitals_of_the_edges_r2scan": {"valence": {"O 2p": 0.985, "Ga 3d": 0.011}, "conduction": {"O 2s": 0.306, "O 2p": 0.038, "In 5s": 0.12, "Ga 4s": 0.487, "Ga 4p": 0.011, "Al 3s": 0.038}}, "gap_eV": {"r²SCAN": 2.966, "HSE06": 4.083, "dielectric-dependent hybrid": 5.015, "that hybrid with spin–orbit coupling": 5.016}, "structure_before_relaxing_A": {"symbols": ["O", "O", "O", "O", "O", "O", "O", "O", "O", "O", "O", "O", "In", "Ga", "Ga", "Al", "Ga", "Ga", "Ga", "Ga"], "cell": [[5.809, 0.0, 0.0], [-2.925066, 11.899769, 0.0], [0.0, 0.0, 3.08582]], "positions": [[0.156354, 1.963462, 0.0], [2.764431, 2.05866, 0.0], [0.04208, 5.902285, 0.0], [2.841854, 5.997484, 0.0], [0.119503, 9.841109, 0.0], [2.72758, 9.936307, 0.0], [4.304387, 0.047599, 1.54291], [1.582036, 3.891225, 1.54291], [4.190113, 3.986423, 1.54291], [-1.306179, 7.913346, 1.54291], [1.301898, 8.008545, 1.54291], [-1.420453, 11.85217, 1.54291], [2.990452, 4.045922, 0.0], [-0.106518, 7.853848, 0.0], [1.356015, 1.903963, 1.54291], [1.527919, 9.995806, 1.54291], [4.354899, 1.070979, 0.0], [-1.470965, 10.82879, 0.0], [-0.008432, 4.878905, 1.54291], [2.892366, 7.020864, 1.54291]]}, "structure_after_relaxing_A": {"symbols": ["O", "O", "O", "O", "O", "O", "O", "O", "O", "O", "O", "O", "In", "Ga", "Ga", "Al", "Ga", "Ga", "Ga", "Ga"], "cell": [[5.809, 0.0, 0.0], [-2.925066, 11.899769, 0.0], [0.0, 0.0, 3.084163]], "positions": [[0.108369, 1.820526, 0.0], [2.705071, 1.898684, 0.0], [0.097661, 5.990014, 0.0], [2.887297, 6.192791, 0.0], [0.155158, 9.88106, 0.0], [2.656668, 9.942785, 0.0], [4.295977, -0.058725, 1.542082], [1.487696, 3.821811, 1.542082], [4.365185, 3.966412, 1.542082], [-1.253187, 8.006634, 1.542082], [1.317648, 8.125497, 1.542082], [-1.466552, 11.758752, 1.542082], [2.988538, 4.06399, 0.0], [-0.062183, 7.920304, 0.0], [1.283253, 1.776055, 1.542082], [1.506962, 10.015277, 1.542082], [4.30332, 0.946083, 0.0], [-1.503131, 10.758053, 0.0], [0.044103, 4.976214, 1.542082], [2.921489, 7.195474, 1.542082]]}}], "superlattice": {"thicknesses_A": {"β-Al₀.₂₅In₀.₂₅Ga₁.₅O₃": 10.8, "β-Al₁.₂₅Ga₀.₇₅O₃": 10.2}, "atoms_held": [2, 5, 9, 12, 16, 19, 22, 25, 29, 32, 36, 39, 44, 47, 50, 53, 58, 61, 64, 67, 71, 74, 78, 81, 85, 88, 93, 96, 100, 103, 107, 110, 113, 116, 121, 124, 127, 130, 135, 138], "structure_before_relaxing_A": {"symbols": ["O", "O", "O", "O", "O", "O", "O", "O", "O", "O", "O", "O", "O", "O", "O", "O", "O", "O", "O", "O", "O", "O", "O", "O", "O", "O", "O", "O", "O", "O", "O", "O", "O", "O", "O", "O", "O", "O", "O", "O", "O", "O", "In", "In", "In", "In", "Ga", "Ga", "Ga", "Ga", "Ga", "Ga", "Al", "Al", "Al", "Al", "Ga", "Ga", "Ga", "Ga", "Ga", "Ga", "Ga", "Ga", "Ga", "Ga", "Ga", "Ga", "Ga", "Ga", "O", "O", "O", "O", "O", "O", "O", "O", "O", "O", "O", "O", "O", "O", "O", "O", "O", "O", "O", "O", "O", "O", "O", "O", "O", "O", "O", "O", "O", "O", "O", "O", "O", "O", "O", "O", "O", "O", "O", "O", "O", "O", "Al", "Al", "Al", "Al", "Al", "Al", "Al", "Al", "Al", "Al", "Al", "Al", "Al", "Al", "Al", "Al", "Al", "Ga", "Ga", "Ga", "Ga", "Ga", "Ga", "Ga", "Ga", "Ga", "Ga", "Ga"], "cell": [[5.809, 0.0, 0.0], [-2.925066, 11.899769, 0.0], [0.0, 0.0, 20.986346]], "positions": [[0.108369, 1.820526, -0.0], [0.108369, 1.820526, 3.084163], [0.108369, 1.820526, 6.168326], [0.108369, 1.820526, 9.252489], [2.705071, 1.898684, 3.084163], [2.705071, 1.898684, 6.168326], [2.705071, 1.898684, 9.252489], [0.097661, 5.990014, -0.0], [0.097661, 5.990014, 3.084163], [0.097661, 5.990014, 6.168326], [0.097661, 5.990014, 9.252489], [2.887297, 6.192791, 3.084163], [2.887297, 6.192791, 6.168326], [2.887297, 6.192791, 9.252489], [0.155158, 9.88106, -0.0], [0.155158, 9.88106, 3.084163], [0.155158, 9.88106, 6.168326], [0.155158, 9.88106, 9.252489], [2.656668, 9.942785, 3.084163], [2.656668, 9.942785, 6.168326], [2.656668, 9.942785, 9.252489], [1.370911, 11.841044, 1.542082], [1.370911, 11.841044, 4.626245], [1.370911, 11.841044, 7.710408], [1.487696, 3.821811, 1.542082], [1.487696, 3.821811, 4.626245], [1.487696, 3.821811, 7.710408], [1.487696, 3.821811, 10.794571], [4.365185, 3.966412, 1.542082], [4.365185, 3.966412, 4.626245], [4.365185, 3.966412, 7.710408], [-1.253187, 8.006634, 1.542082], [-1.253187, 8.006634, 4.626245], [-1.253187, 8.006634, 7.710408], [-1.253187, 8.006634, 10.794571], [1.317648, 8.125497, 1.542082], [1.317648, 8.125497, 4.626245], [1.317648, 8.125497, 7.710408], [-1.466552, 11.758752, 1.542082], [-1.466552, 11.758752, 4.626245], [-1.466552, 11.758752, 7.710408], [-1.466552, 11.758752, 10.794571], [2.988538, 4.06399, -0.0], [2.988538, 4.06399, 3.084163], [2.988538, 4.06399, 6.168326], [2.988538, 4.06399, 9.252489], [-0.062183, 7.920304, 3.084163], [-0.062183, 7.920304, 6.168326], [-0.062183, 7.920304, 9.252489], [1.283253, 1.776055, 1.542082], [1.283253, 1.776055, 4.626245], [1.283253, 1.776055, 7.710408], [1.506962, 10.015277, 1.542082], [1.506962, 10.015277, 4.626245], [1.506962, 10.015277, 7.710408], [1.506962, 10.015277, 10.794571], [4.30332, 0.946083, -0.0], [4.30332, 0.946083, 3.084163], [4.30332, 0.946083, 6.168326], [4.30332, 0.946083, 9.252489], [-1.503131, 10.758053, 3.084163], [-1.503131, 10.758053, 6.168326], [-1.503131, 10.758053, 9.252489], [0.044103, 4.976214, 1.542082], [0.044103, 4.976214, 4.626245], [0.044103, 4.976214, 7.710408], [2.921489, 7.195474, 1.542082], [2.921489, 7.195474, 4.626245], [2.921489, 7.195474, 7.710408], [2.921489, 7.195474, 10.794571], [0.163925, 1.878439, 12.250539], [0.163925, 1.878439, 15.162474], [0.163925, 1.878439, 18.07441], [2.797499, 2.056325, 12.250539], [2.797499, 2.056325, 15.162474], [2.797499, 2.056325, 18.07441], [2.797499, 2.056325, 0.0], [0.053176, 5.965688, 12.250539], [0.053176, 5.965688, 15.162474], [0.053176, 5.965688, 18.07441], [2.836162, 5.921722, 12.250539], [2.836162, 5.921722, 15.162474], [2.836162, 5.921722, 18.07441], [2.836162, 5.921722, 0.0], [0.130848, 9.830662, 12.250539], [0.130848, 9.830662, 15.162474], [0.130848, 9.830662, 18.07441], [2.664833, 9.999186, 12.250539], [2.664833, 9.999186, 15.162474], [2.664833, 9.999186, 18.07441], [2.664833, 9.999186, 0.0], [4.303023, 0.070143, 10.79457], [4.303023, 0.070143, 13.706507], [4.303023, 0.070143, 16.618443], [4.303023, 0.070143, 19.530378], [1.584389, 3.829642, 13.706507], [1.584389, 3.829642, 16.618443], [1.584389, 3.829642, 19.530378], [4.149592, 4.006646, 10.79457], [4.149592, 4.006646, 13.706507], [4.149592, 4.006646, 16.618443], [4.149592, 4.006646, 19.530378], [-1.25969, 7.895209, 13.706507], [-1.25969, 7.895209, 16.618443], [-1.25969, 7.895209, 19.530378], [1.298085, 8.052184, 10.79457], [1.298085, 8.052184, 13.706507], [1.298085, 8.052184, 16.618443], [1.298085, 8.052184, 19.530378], [1.521099, 0.006752, 13.706507], [1.521099, 0.006752, 16.618443], [1.521099, 0.006752, 19.530378], [2.960225, 4.025649, 12.250539], [2.960225, 4.025649, 15.162474], [2.960225, 4.025649, 18.07441], [-0.058758, 7.851049, 12.250539], [-0.058758, 7.851049, 15.162474], [-0.058758, 7.851049, 18.07441], [-0.058758, 7.851049, 0.0], [1.377301, 1.873881, 10.79457], [1.377301, 1.873881, 13.706507], [1.377301, 1.873881, 16.618443], [1.377301, 1.873881, 19.530378], [1.480697, 10.052212, 13.706507], [1.480697, 10.052212, 16.618443], [1.480697, 10.052212, 19.530378], [4.361417, 1.082642, 12.250539], [4.361417, 1.082642, 15.162474], [4.361417, 1.082642, 18.07441], [-1.487827, 10.809181, 12.250539], [-1.487827, 10.809181, 15.162474], [-1.487827, 10.809181, 18.07441], [-1.487827, 10.809181, 0.0], [-0.015688, 4.853231, 10.79457], [-0.015688, 4.853231, 13.706507], [-0.015688, 4.853231, 16.618443], [-0.015688, 4.853231, 19.530378], [2.904098, 7.037479, 13.706507], [2.904098, 7.037479, 16.618443], [2.904098, 7.037479, 19.530378]]}, "structure_after_relaxing_A": {"symbols": ["O", "O", "O", "O", "O", "O", "O", "O", "O", "O", "O", "O", "O", "O", "O", "O", "O", "O", "O", "O", "O", "O", "O", "O", "O", "O", "O", "O", "O", "O", "O", "O", "O", "O", "O", "O", "O", "O", "O", "O", "O", "O", "In", "In", "In", "In", "Ga", "Ga", "Ga", "Ga", "Ga", "Ga", "Al", "Al", "Al", "Al", "Ga", "Ga", "Ga", "Ga", "Ga", "Ga", "Ga", "Ga", "Ga", "Ga", "Ga", "Ga", "Ga", "Ga", "O", "O", "O", "O", "O", "O", "O", "O", "O", "O", "O", "O", "O", "O", "O", "O", "O", "O", "O", "O", "O", "O", "O", "O", "O", "O", "O", "O", "O", "O", "O", "O", "O", "O", "O", "O", "O", "O", "O", "O", "O", "O", "Al", "Al", "Al", "Al", "Al", "Al", "Al", "Al", "Al", "Al", "Al", "Al", "Al", "Al", "Al", "Al", "Al", "Ga", "Ga", "Ga", "Ga", "Ga", "Ga", "Ga", "Ga", "Ga", "Ga", "Ga"], "cell": [[5.809, 0.0, 0.0], [-2.925066, 11.899769, 0.0], [0.0, 0.0, 20.986346]], "positions": [[0.139075, 1.870392, -0.010915], [0.102603, 1.83299, 3.094099], [0.108369, 1.820526, 6.168326], [0.14215, 1.862595, 9.303514], [2.702357, 1.9102, 3.098208], [2.705071, 1.898684, 6.168326], [2.70224, 1.913831, 9.288881], [0.072743, 6.004848, 0.033802], [0.100336, 5.996335, 3.096431], [0.097661, 5.990014, 6.168326], [0.06905, 5.932732, 9.258661], [2.896054, 6.200214, 3.093253], [2.887297, 6.192791, 6.168326], [2.869287, 6.173005, 9.205301], [0.136502, 9.83735, 0.033888], [0.154646, 9.879657, 3.085563], [0.155158, 9.88106, 6.168326], [0.147371, 9.877823, 9.260383], [2.657688, 9.92555, 3.088901], [2.656668, 9.942785, 6.168326], [2.657505, 9.968919, 9.239059], [1.368248, 11.853715, 1.556842], [1.370911, 11.841044, 4.626245], [1.374928, 11.858305, 7.72492], [1.493403, 3.831803, 1.551345], [1.487696, 3.821811, 4.626245], [1.497237, 3.818822, 7.723234], [1.53579, 3.795191, 10.89348], [4.382739, 3.944534, 1.54364], [4.365185, 3.966412, 4.626245], [4.359712, 3.941462, 7.729149], [-1.220693, 7.990971, 1.506314], [-1.253187, 8.006634, 4.626245], [-1.249533, 8.002813, 7.715888], [-1.261041, 7.942609, 10.812459], [1.299181, 8.117232, 1.515007], [1.317648, 8.125497, 4.626245], [1.312077, 8.128761, 7.717354], [-1.464086, 11.782595, 1.583164], [-1.466552, 11.758752, 4.626245], [-1.464012, 11.779587, 7.694569], [-1.440167, 11.85677, 10.727182], [3.002763, 4.070908, -0.000384], [2.993947, 4.073036, 3.081419], [2.988538, 4.06399, 6.168326], [2.998609, 4.066644, 9.295942], [-0.066195, 7.918792, 3.078312], [-0.062183, 7.920304, 6.168326], [-0.072951, 7.886316, 9.266623], [1.281171, 1.801849, 1.55665], [1.283253, 1.776055, 4.626245], [1.281334, 1.797385, 7.719499], [1.492156, 10.01679, 1.563767], [1.506962, 10.015277, 4.626245], [1.503268, 10.022326, 7.709736], [1.491345, 10.033043, 10.749879], [4.328296, 0.989141, 0.035853], [4.298124, 0.96142, 3.096216], [4.30332, 0.946083, 6.168326], [4.327892, 0.981821, 9.260831], [-1.50746, 10.755121, 3.09859], [-1.503131, 10.758053, 6.168326], [-1.49919, 10.788463, 9.23293], [0.047913, 4.983414, 1.559606], [0.044103, 4.976214, 4.626245], [0.040235, 4.957122, 7.699596], [2.930629, 7.226959, 1.571809], [2.921489, 7.195474, 4.626245], [2.918248, 7.205125, 7.695989], [2.907792, 7.112062, 10.774732], [0.165955, 1.821443, 12.240095], [0.163925, 1.878439, 15.162474], [0.16516, 1.832044, 18.067357], [2.797089, 2.029104, 12.243634], [2.797499, 2.056325, 15.162474], [2.793364, 2.03629, 18.078202], [2.701554, 1.919727, 0.012078], [0.074593, 6.005095, 12.244416], [0.053176, 5.965688, 15.162474], [0.07936, 6.009751, 18.051289], [2.837404, 5.938988, 12.204871], [2.836162, 5.921722, 15.162474], [2.845011, 5.954308, 18.110568], [2.865317, 6.164783, 0.091505], [0.129368, 9.829192, 12.249879], [0.130848, 9.830662, 15.162474], [0.13003, 9.829275, 18.061583], [2.666558, 9.980558, 12.232247], [2.664833, 9.999186, 15.162474], [2.672065, 9.968427, 18.076757], [2.655718, 9.969119, 0.055714], [4.293351, -0.002823, 10.818584], [4.303725, 0.063635, 13.710389], [4.303023, 0.070143, 16.618443], [4.291357, -0.006172, 19.477733], [1.583066, 3.829033, 13.708938], [1.584389, 3.829642, 16.618443], [1.534433, 3.812111, 19.406649], [4.251833, 3.986433, 10.959636], [4.150267, 4.019712, 13.730028], [4.149592, 4.006646, 16.618443], [4.268352, 3.995822, 19.345342], [-1.261857, 7.891001, 13.708537], [-1.25969, 7.895209, 16.618443], [-1.227539, 7.937351, 19.53931], [1.308158, 8.090529, 10.799754], [1.301032, 8.054072, 13.707932], [1.298085, 8.052184, 16.618443], [1.295854, 8.084325, 19.540917], [1.520919, -0.010915, 13.689148], [1.521099, 0.006752, 16.618443], [1.488519, -0.040646, 19.568493], [2.957655, 4.014741, 12.293967], [2.960225, 4.025649, 15.162474], [2.957011, 4.030198, 18.029933], [-0.053027, 7.88125, 12.25914], [-0.058758, 7.851049, 15.162474], [-0.052687, 7.878132, 18.062993], [-0.042963, 7.904623, 0.025514], [1.347458, 1.818633, 10.774019], [1.373463, 1.85173, 13.69751], [1.377301, 1.873881, 16.618443], [1.351225, 1.824555, 19.519414], [1.484442, 10.053149, 13.69927], [1.480697, 10.052212, 16.618443], [1.485788, 10.029314, 19.546821], [4.355997, 1.056908, 12.241909], [4.361417, 1.082642, 15.162474], [4.355208, 1.071483, 18.071874], [-1.490434, 10.796457, 12.218744], [-1.487827, 10.809181, 15.162474], [-1.490978, 10.802245, 18.080377], [-1.494562, 10.772396, 0.059662], [0.019931, 4.891824, 10.791598], [-0.01582, 4.870658, 13.692448], [-0.015688, 4.853231, 16.618443], [0.026128, 4.921486, 19.514666], [2.902938, 7.031613, 13.692324], [2.904098, 7.037479, 16.618443], [2.923803, 7.135226, 19.532378]]}}, "run_times": ["r²SCAN relaxation of a strained layer in the DFT code (20 atoms): 55 s on 16 vCPUs (AMD EPYC).", "r²SCAN bands and permittivity of a strained layer in the DFT code (20 atoms): 262 s on 16 vCPUs (AMD EPYC).", "r²SCAN, HSE06, dielectric-dependent hybrid and spin–orbit levels of a strained layer in the DFT code (20 atoms): 74 s on 16 vCPUs (AMD EPYC).", "r²SCAN relaxation of a strained layer in the DFT code (20 atoms): 48 s on 16 vCPUs (AMD EPYC).", "r²SCAN bands and permittivity of a strained layer in the DFT code (20 atoms): 122 s on 16 vCPUs (AMD EPYC).", "r²SCAN, HSE06, dielectric-dependent hybrid and spin–orbit levels of a strained layer in the DFT code (20 atoms): 103 s on 16 vCPUs (AMD EPYC).", "r²SCAN relaxation of the superlattice (140 atoms): 150 s on 16 vCPUs (AMD EPYC)."]}